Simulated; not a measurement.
{"formula": "BaNbO2(AsO4)", "space_group": "P2_1/c", "property": "refractive index and optical absorption", "method": {"name": "r²SCAN by independent particles, moved to HSE06's gap, without excitons, local fields, phonons or spin–orbit coupling", "program": "dft", "known_error": "In our tests on 54 crystals with direct gaps over 1.2 eV, it missed the refractive index measured below the gap by 3% on average, while Abbe numbers were about a quarter too high, and absorption near the edge was often only half the measured."}, "notes": ["The onsets share the error of HSE06's gap. In our tests on 35 oxides of early transition metals to which it gave over 4 eV, HSE06's gap was always wider than the measured one, mostly an edge of absorption, by 1.0 eV on average.", "Coordinates of k are in the reciprocal axes of the conventional cell.", "The remaining notes are on the crystal's structure and ground state.", "In a wide-gap oxide of Ti, V, Nb, Ta, Mo or W, the gap in r²SCAN is typically 0 to 15% below the measured edge of absorption, by our tests."], "structure": {"cell": {"a": 5.97, "b": 10.432, "c": 9.033, "beta": 91.77}, "sites": [["Ba", "4e", 0.1283, 0.1959, 0.4267], ["Nb", "4e", 0.3489, 0.5955, 0.4095], ["As", "4e", 0.3388, 0.6046, 0.7884], ["O", "4e", 0.0851, 0.6491, 0.3356], ["O", "4e", 0.1224, 0.5677, 0.8898], ["O", "4e", 0.2574, 0.6592, 0.6167], ["O", "4e", 0.3299, 0.0749, 0.9665], ["O", "4e", 0.4881, 0.0352, 0.2756], ["O", "4e", 0.4924, 0.2205, 0.6357]], "relaxed_in": "r²SCAN", "starting_structure": "a guess, made by putting other elements into another crystal's structure, and relaxing or resizing it with learned potentials"}, "values": {"refractive_index_at_long_wavelengths": 1.85, "electronic_permittivity": 3.41, "refractive_index_at_589_nm": 1.88, "refractive_index_at_589_nm_by_polarisation": {"at 24° from c": 1.83, "at 26° from a": 1.89, "along b": 1.92}, "birefringence_at_long_wavelengths": 0.088, "birefringence_at_589_nm": 0.096, "abbe_number": 38, "onset_of_direct_absorption_at_1_per_μm_eV": 5.4, "onset_above_band_gap_eV": 0.12, "onset_of_direct_absorption_at_10_per_μm_eV": 5.78, "direct_absorption_at_589_nm_per_μm": 0, "efficiency_of_an_ideal_solar_cell_0.5_μm_thick_by_direct_absorption_percent": 0.0}, "ground_state": {"method": "r²SCAN", "program": "dft", "energy_above_hull_meV_per_atom": 0, "magnetic_order": "none"}, "notes_on_the_results": {"notes": ["Every transition is moved up by 1.14 eV, which makes the least direct gap 5.30 eV, as in HSE06. The band gap in HSE06 is 5.28 eV, and without phonons nothing is absorbed between the two.", "The transition across r²SCAN's least direct gap, at a point near k = (0.5, 0.44, 0), is weak: its Kane energy 2|p|²/m is 0.07 eV, as a mean over polarisations. Several states lie at each end, and the Kane energy is summed over those at one end. The first transition at that point whose mean Kane energy is 1 eV or more lies 0.85 eV higher.", "Some polarisation reaches 1 per μm at 5.32 eV, and at 5.56 eV all of them do, a spread of 0.25 eV. The first polarisation lies along b and the last at 9° from c, 90° apart.", "Up to 12 eV, the mean ε₂, smoothed by 0.1 eV, has peaks of 4.0 at 7.0 eV, 3.1 at 7.9 eV, 3.2 at 9.0 eV and 4.0 at 10.7 eV."]}, "run_times": {"this_property": ["HSE06 single point with band energies (36 atoms, 8 k-points, bands at 5 k-points): 29 s on 16 vCPUs (AMD EPYC).", "r²SCAN single point with independent-particle optics (36 atoms, 36 k-points, 18-point k-mesh for the optics, 304 bands, k·p interpolation between the k-points): 63 s on 16 vCPUs (AMD EPYC).", "r²SCAN single point with independent-particle optics (36 atoms, 36 k-points, 1 k-point for the optics, 105 empty bands): 29 s on 16 vCPUs (AMD EPYC).", "Together these used 32 vCPU-minutes."]}}